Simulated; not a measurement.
{"formula": "Na2Li2SeS", "space_group": "P4mm", "property": "effective masses", "method": {"name": "r²SCAN without spin–orbit coupling or phonons, as the bare bands' conductivity masses, averaged over each edge's carriers at 300 K", "program": "The DFT code and BoltzTraP2 26.3.1", "known_error": "In our tests against HSE06 with spin–orbit coupling, r²SCAN's mean masses were 8% off for the electrons of 12 semiconductors and 13% off for the holes of nine, which were mostly too light."}, "notes": ["A carrier's mass is the harmonic mean over directions.", "The distance to the next band is the least at one k-point, among the states within 0.1 eV of the edge.", "Spin–orbit coupling splits a degenerate valence top, and can make the holes' density-of-states mass lighter.", "The remaining notes are on the crystal's structure and ground state.", "The gap in r²SCAN is typically 20 to 30% too narrow, by our tests."], "structure": {"cell": {"a": 4.103, "c": 6.654}, "sites": [["Na", "1a", 0, 0, 0], ["Na", "1b", 0.5, 0.5, 0.2984], ["Li", "2c", 0.5, 0, 0.6632], ["Se", "1a", 0, 0, 0.4345], ["S", "1b", 0.5, 0.5, 0.872]], "relaxed_in": "r²SCAN", "starting_structure": "a calculated one from the Open Quantum Materials Database"}, "values": {"electron_mass_mₑ": 0.32, "electron_masses_by_direction_mₑ": {"in the ab plane": 0.33, "along c": 0.29}, "electron_density_of_states_mass_mₑ": 0.31, "effective_density_of_conduction_states_at_300_K_per_cm3": 4.3e+18, "conduction_bottom_at": "Γ", "distance_to_the_next_conduction_band_eV": 0.6, "hole_mass_mₑ": 1.0, "hole_masses_by_direction_mₑ": {"in the ab plane": 0.74, "along c": 4.4}, "hole_density_of_states_mass_mₑ": 5.3, "effective_density_of_valence_states_at_300_K_per_cm3": 3.1e+20, "valence_top_at": "Γ", "distance_to_the_next_valence_band_eV": 0.0}, "ground_state": {"method": "r²SCAN", "program": "dft", "energy_above_hull_meV_per_atom": 13, "magnetic_order": "none"}, "notes_on_the_results": {"notes": ["Two bands meet at the valence top, to within 5 meV."]}, "run_times": {"this_property": ["r²SCAN single point with band energies, 7 runs (6 atoms, 96 k-points): from 5 s (bands at 1 k-point) to 12 s (bands at 253 k-points) on 4 vCPUs (Intel Xeon), summing to 64 s.", "BoltzTraP2, band interpolation and Boltzmann transport (6 atoms, 4 bands, 725 irreducible k-points): 34 s on 4 vCPUs (Intel Xeon).", "Together these used 6.5 vCPU-minutes."]}}